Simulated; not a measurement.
{"formula": "Sr2Pd6ZnAs", "space_group": "C2/m", "property": "orbital make-up of the electronic states", "method": {"name": "r²SCAN, with Löwdin's projections of the states", "program": "our DFT code", "known_error": "In our tests on 61 crystals, our DFT code and VASP agreed within 0.05 eV on a centre and 1 point on a share nine times in ten, but another choice of orbitals often changes a share by 10 to 60% of itself, and typically moves a centre by 0.1 eV, or by 0.3 for an early metal's d and 0.7 for a metal's p."}, "notes": ["Our DFT code projects the states on free atoms' orbitals, made orthogonal by Löwdin's method, and our own script averages over energy, so counts and shares are approximate.", "A shell's centre is the mean energy of the middle 80% of its filled states, over all its element's atoms, and its marks are the means around their 10% and 90% points. Its count includes its share of the bonds, so a formally empty shell has one too.", "In our tests against measurement (in arXiv:1505.05245 and arXiv:2007.11150), r²SCAN put the d states of Zn and Cd 1.6 to 3.2 eV too high.", "Energies are from the Fermi level, and states are counted down to −12 eV, or −17 for Zn 3d, As 4s and As 4p. A shell may have gaps between its marks, so its centre is a mean and needn't be a level. Weight in a distant band can pull a mark far out, and the centre too.", "Densities of states are of both spins, and are converged to about 5%, except beside narrow peaks and in dips. Those at the Fermi level are averaged over about 0.1 eV, so beside a steep edge they take in its tail.", "The rest of the states lies in shells that aren't named, such as most elements' outer s, or in no orbital, as between the atoms. Most metals' empty p shells aren't projected on, so their neighbours' counts and shares take in part of that weight.", "The empty d shell of Sr is projected on for the shares, and not for the counts.", "The d shell of Sr is wide enough to take in part of the neighbours' states, so its weight at the Fermi level can be too high."], "values": {"filled_shells": {"Pd 4d": {"electrons_per_atom": 9.5, "centre_eV": -2.72, "lower_mark_eV": -4.3, "upper_mark_eV": -1.4}, "Zn 3d": {"electrons_per_atom": 10.0, "centre_eV": -7.08, "lower_mark_eV": -7.3, "upper_mark_eV": -6.5}, "As 4s": {"electrons_per_atom": 1.6, "centre_eV": -11.99, "lower_mark_eV": -12.3, "upper_mark_eV": -5.9}, "As 4p": {"electrons_per_atom": 3.7, "centre_eV": -4.13, "lower_mark_eV": -6.2, "upper_mark_eV": -0.6}}, "states_at_the_fermi_level_per_eV_per_atom": 0.32, "mean_states_per_eV_per_atom_in_ranges_from_the_fermi_level": {"−1.5 to 0 eV": 0.6, "−0.3 to 0 eV": 0.29, "0 to 0.3 eV": 0.35, "0 to 1.5 eV": 0.33}, "shares_at_the_fermi_level_percent": {"Pd 4d": 43, "As 4p": 21, "Sr 4d": 9, "As 4s": 1, "the rest": 26}, "states_at_the_fermi_level_per_eV_per_atom_of_its_element": {"Sr 4d": 0.14, "Pd 4d": 0.23, "Zn 3d": 0.01, "As 4s": 0.031, "As 4p": 0.68}}, "structure": {"cell": {"a": 11.948, "b": 5.623, "c": 8.204, "beta": 131.03}, "sites": [["Sr", "4i", 0.2601, 0, 0.7969], ["Pd", "4i", 0.2474, 0, 0.38], ["Pd", "8j", 0.0144, 0.2417, 0.2767], ["Zn", "2a", 0, 0, 0], ["As", "2d", 0, 0.5, 0.5]], "relaxed_in": "r²SCAN", "starting_structure": "a calculated one from the Alexandria database"}, "ground_state": {"method": "r²SCAN", "program": "our DFT code", "energy_above_hull_meV_per_atom": 101, "magnetic_order": "none"}, "notes_on_the_results": {"notes": ["Within 1.5 eV of the Fermi level the density of states, per eV and atom and averaged over about 0.1 eV, is highest (1.26) at the lower end of that range. Within 1.5 eV of the Fermi level it is lowest (0.26) at +0.90 eV."]}, "run_times": {"this_property": ["Our DFT code, r²SCAN single point with density of states, 2 runs (10 atoms, 8×8×8 k-mesh, 14×14×14 k-mesh for the density of states): 2.0 to 2.3 min each on 16 vCPUs (Intel Xeon).", "Of these, the runs added for the analysis of the shells (methods run: r²SCAN) used 32 vCPU-minutes.", "Of these, the runs added for the analysis of the Fermi level (methods run: r²SCAN) used 37 vCPU-minutes.", "A calculation may also rest on runs that weren't added for it."]}}